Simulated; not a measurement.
{"material": "amorphous Cu₇₀Zr₁₈Si₁₂", "nominal_atomic_percent": {"Cu": 70.0, "Si": 12.0, "Zr": 18.0}, "how_its_cells_were_made": "The learned potential PET-MAD-S 1.6 cooled 6 melts of about 100 atoms (starting temperature 1800 to 2200 K) at 20 to 24 K/ps, with its pressure corrected to DFT's, to 45% of their starting temperature, and then to 300 K in a few ps. VASP, in r²SCAN at one k-point, without spin, then relaxed each glass's atoms and volume at 0 K. So fast a quench leaves more disorder than a real glass has, and the composition may really crystallise or unmix.", "cells": 6, "density": {"method": "The volume that VASP's r²SCAN gave after the learned potential's quench.", "known_error": "Against 31 measured amorphous metals it was 3% high on average, and its root-mean-square error in a change was 9%.", "g_per_cm3": 7.73}, "resistivity": {"method": "Calculated by the Kubo–Greenwood formula, in r²SCAN without spin, by our plane-wave PAW DFT code, at 500 eV on a shifted 3×3×3 mesh. The formula's delta function is broadened to a half-width of 0.1 eV at 1/e of its height. The cells' conductivities are averaged over the axes and then over the cells. The structure is VASP's relaxed one, with no thermal motion, so the temperature enters only by the Fermi function. Spin–orbit coupling, localisation beyond the cell, and a real sample's impurities, voids and surfaces are left out.", "known_error": "It narrowly missed our bar on 93 measured amorphous metals with under 40% of Mn, Fe and Co. It was about 10% low on average, and the root-mean-square error of the logarithm was 26% (32% among films), against 53% for one constant. By a split made afterwards, the 71 that are based on transition metals give 21% against 28%, with 83% of clearly different pairs in the right order, where our bar is 85%. All ten that measure over 300 µΩ cm came out at 0.4 to 0.7 of that. Only one of the 93 held nitrogen, and none was a boride or phosphide of an early transition metal.", "numerical_tests": "In tests on other cells, a 4×4×4 mesh moved seven resistivities by −2 to +7%. In PBEsol, 200 atoms moved three glasses' by about 1%, and raised a better conductor's by 19%. Our own sum on VASP's matrix elements agreed within 3% in three cells, in r²SCAN and PBEsol.", "at_300_k_microohm_cm": 162.0, "its_standard_error_over_the_cells": 2.0, "by_cell_microohm_cm": {"1": 162.0, "2": 154.0, "3": 159.0, "4": 167.0, "5": 162.0, "6": 169.0}, "at_other_broadenings_microohm_cm": {"0.05 eV": 178.0, "0.2 eV": 157.0, "0.4 eV": 155.0}, "notes_on_the_results": {"cautions": ["Among the checked alloys that were calculated at 100 to 200 µΩ cm, one constant did as well as this method (22%), so a small difference from another such alloy may not be real."]}}, "thermal_conductivity": {"method": "The electrons' part is from the same Kubo–Greenwood sums, in r²SCAN without spin, by our plane-wave PAW DFT code. The vibrations' part is by the harmonic theory of Allen and Feldman, in r²SCAN without spin, by our plane-wave PAW DFT code. That relaxed the atoms of cells 1 and 2 again, and found the force constants by perturbation theory, at 500 eV and Γ with the levels smeared by 0.2 eV. They were interpolated to 4×4×4 wavevectors, and the theory's delta function was given a standard deviation of 0.54 meV. The structure is frozen at every temperature. Anharmonicity and the long free paths of sound waves are left out.", "known_error": "It failed our check on 17 totals from laboratories, with a root-mean-square error of the logarithm of 44%, against 42% for a guess from one resistivity for all. Without one paper's three Fe–Sn films, whose values are indirect, those are 27 and 39%. By a split made afterwards, the seven non-magnetic ones, all bulk glasses of Zr or Pd, give 9 and 15%, but are too few to judge by. The electrons' part has the resistivity's error. In five non-magnetic glasses the vibrations' part was 0.4 to 0.8 of what the measured total leaves after the Wiedemann–Franz law. Only room temperature was compared.", "total_at_300_k_w_per_m_k": 5.19, "electrons_part_at_300_k_w_per_m_k": 4.5, "their_lorenz_number_v2_per_k2": 2.43e-08, "vibrations_part_at_300_k_w_per_m_k": 0.68, "total_by_temperature_w_per_m_k": {"100 K": 2.04, "150 K": 2.88, "200 K": 3.66, "250 K": 4.43, "300 K": 5.19, "400 K": 6.71, "500 K": 8.24, "600 K": 9.78}}, "thermopower": {"method": "The same Kubo–Greenwood sums, in r²SCAN without spin, by our plane-wave PAW DFT code.", "known_error": "It isn't converged in the mesh or the broadening, and halving or doubling that flipped its sign in about a third of 270 alloys. In three papers' nine glasses, eight of them based on Ca or Ga, its sign was right, and its root-mean-square error was 4 µV/K, against 6 for guessing zero. It didn't follow their changes with composition.", "at_300_k_microvolt_per_k": 3.8, "its_standard_error_over_the_cells": 2.0, "at_other_broadenings_microvolt_per_k": {"0.05 eV": 3.8, "0.2 eV": 2.2}}, "density_of_states": {"method": "Our sums over the same levels, in r²SCAN without spin, by our plane-wave PAW DFT code, each broadened by exp(−x²/s²) with s = 0.15 eV, and counting both spins.", "known_error": "It wasn't checked against measurements. A measured Sommerfeld coefficient is larger than the bare one, by the electrons' coupling to vibrations and spins.", "at_the_fermi_level_per_ev_and_atom": 0.45, "bare_sommerfeld_coefficient_mj_per_k2_and_mole_of_atoms": 1.1, "by_depth_below_the_fermi_level_per_ev_and_atom": {"0.5 eV": 0.47, "1 eV": 0.52, "1.5 eV": 0.57, "2 eV": 1.11, "2.5 eV": 2.45, "3 eV": 2.64, "3.5 eV": 2.55, "4 eV": 2.69, "4.5 eV": 1.78, "5 eV": 0.92, "5.5 eV": 0.47, "6 eV": 0.31, "6.5 eV": 0.23, "7 eV": 0.17, "7.5 eV": 0.12, "8 eV": 0.05}}, "thermodynamics": {"method": "Our harmonic sums over the modes of cells 1 and 2, in r²SCAN without spin, by our plane-wave PAW DFT code, at constant volume and with no part for electrons or spins.", "known_error": "They weren't checked against measurements. They leave out anharmonicity, expansion, the glass transition and the configurational entropy.", "heat_capacity_j_per_g_k": {"100 K": 0.241, "150 K": 0.305, "200 K": 0.336, "250 K": 0.353, "300 K": 0.363, "400 K": 0.374, "500 K": 0.379, "600 K": 0.381}, "vibrational_entropy_at_300_k_j_per_k_and_mole_of_atoms": 33.6, "zero_point_energy_mev_per_atom": 32.1}, "run_times": ["r²SCAN ground state and Kubo–Greenwood sums in our DFT code, 6 runs (100 atoms): 242 to 288 s each on 16 vCPUs (AMD EPYC).", "r²SCAN relaxation, perturbation theory and Allen–Feldman sums in our DFT code, 2 runs (100 atoms): 791 to 843 s each on 16 vCPUs (AMD EPYC)."]}